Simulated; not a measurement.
{"formula": "Fe10O11F9", "space_group": "Pm", "property": "refractive index and optical absorption", "method": {"name": "r²SCAN+U by independent particles, moved to HSE06's gap, without excitons, local fields, phonons or spin–orbit coupling", "program": "dft", "known_error": "We have no test on magnets, and in our tests on 54 other crystals with direct gaps over 1.2 eV, it missed the refractive index measured below the gap by 3% on average."}, "notes": ["In a magnet one shift for all transitions is crude, and those within an ion's own shell, which colour many such crystals, are missing.", "The onsets share the error of HSE06's gap. In our tests on 44 magnetic insulators of 3d metals, HSE06 missed the measured gap, mostly an edge of absorption, by 0.7 eV on average, and was usually too wide.", "Coordinates of k are in the reciprocal axes of the conventional cell.", "The remaining notes are on the crystal's structure and ground state.", "In our tests on oxides, the gap in r²SCAN with a U missed measured ones by 0.5 eV on average, and was about as often too wide as too narrow.", "r²SCAN+U can choose the wrong magnetic order, or give one to a crystal that really has none."], "caution": "The crystal's structure or ground state is in some doubt; see the notes after the results.", "structure": {"cell": {"a": 4.651, "b": 15.074, "c": 4.684, "beta": 92.37}, "sites": [["Fe", "1a", 0, 0, 0], ["Fe", "1b", 0.4528, 0.5, 0.4897], ["Fe", "2c", 0.4142, 0.1022, 0.5062], ["Fe", "2c", 0.4113, 0.3081, 0.5136], ["Fe", "2c", 0.9514, 0.3964, 0.9842], ["Fe", "2c", 1.0004, 0.1995, 0.0018], ["O", "1a", 0.2644, 0, 0.3104], ["O", "2c", 0.1441, 0.302, 0.8062], ["O", "2c", 0.1566, 0.1004, 0.8069], ["O", "2c", 0.2495, 0.4083, 0.2996], ["O", "2c", 0.2632, 0.204, 0.3128], ["O", "2c", 0.6421, 0.4072, 0.6842], ["F", "1a", 0.6586, 0, 0.7065], ["F", "1b", 0.1429, 0.5, 0.7999], ["F", "1b", 0.7532, 0.5, 0.1791], ["F", "2c", 0.655, 0.202, 0.7091], ["F", "2c", 0.7516, 0.3006, 0.1968], ["F", "2c", 0.7611, 0.1009, 0.2018]], "relaxed_in": "r²SCAN+U (U = 2.5 eV on Fe)", "starting_structure": "a calculated one from the Materials Project"}, "values": {"refractive_index_at_long_wavelengths": 2.18, "electronic_permittivity": 4.77, "refractive_index_at_589_nm": 2.69, "refractive_index_at_589_nm_by_polarisation": {"along b": 2.64, "at 41° from a": 2.05, "at 43° from c": 3.39}, "birefringence_at_long_wavelengths": 0.371, "birefringence_at_589_nm": 1.343, "abbe_number": null, "onset_of_direct_absorption_at_1_per_μm_eV": 2.03, "onset_above_band_gap_eV": 0.13, "onset_of_direct_absorption_at_10_per_μm_eV": 2.05, "direct_absorption_at_589_nm_per_μm": 25, "efficiency_of_an_ideal_solar_cell_0.5_μm_thick_by_direct_absorption_percent": 20.5}, "ground_state": {"method": "r²SCAN+U", "program": "dft", "energy_above_hull_meV_per_atom": 34, "magnetic_order": "ferrimagnetic", "kind_of_order_is_decided_in_this_method": false}, "notes_on_the_results": {"notes": ["Every transition is moved up by 0.96 eV, which makes the least direct gap 2.03 eV, as in HSE06. The band gap in HSE06 is 1.90 eV, and without a phonon or the flip of a spin nothing is absorbed between the two.", "The transition across r²SCAN+U's least direct gap, at the zone-boundary point k = (0, 0.5, 0.5), is weak: its Kane energy 2|p|²/m is 0.31 eV, as a mean over polarisations. The first transition at that point whose mean Kane energy is 1 eV or more lies 2.77 eV higher. But absorption is strong just above that gap, so the transition across the least direct gap doesn't describe the edge.", "Some polarisation reaches 1 per μm at 2.03 eV, and at 2.39 eV all of them do, a spread of 0.36 eV. The first polarisation lies along b and the last at 40° from c, 90° apart.", "Up to 9 eV, the mean ε₂, smoothed by 0.1 eV, has peaks of 3.6 at 2.2 eV, 5.3 at 4.5 eV and 3.6 at 7.7 eV.", "Light of 589 nm lies above the direct gap, so the index there is the real part of a complex one, which we haven't tested and which can change fast with the wavelength. The mean index doesn't rise from 656 nm to 486, where it is 2.57 and 2.13, so it has no Abbe number.", "Sunlight (AM1.5G) offers 17.0 mA/cm² above the band gap of 1.90 eV, of which a film 500 nm thick on a mirror, with no reflection at its front, absorbs 14.0 by direct transitions. With only the radiative loss of a perfect absorber with that gap, a film's efficiency would be 20.5%.", "The remaining notes are on the crystal's structure and ground state.", "The magnetic order is undecided, since the lowest states are too close to rank with confidence.", "The gap depends on the order: in r²SCAN+U and on the same k-points, another state, with opposed spins and no net moment, has a gap that is 0.18 eV wider."]}, "run_times": {"this_property": ["HSE06 single point with band energies (30 atoms, 24 k-points, bands at 10 k-points, spin-polarised): 96 s on 16 vCPUs (AMD EPYC).", "r²SCAN+U single point with independent-particle optics (30 atoms, 120 k-points, 60-point k-mesh for the optics, 272 bands, k·p interpolation between the k-points, spin-polarised): 3.8 min on 16 vCPUs (Intel Xeon).", "r²SCAN+U single point with independent-particle optics (30 atoms, 120 k-points, 1 k-point for the optics, 87 empty bands, spin-polarised): 4.3 min on 16 vCPUs (Intel Xeon).", "Together these used 2.6 vCPU-hours."]}}